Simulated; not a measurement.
{"material": "amorphous Si₆₆Al₂₂La₁₂ oxide", "family": "silicate glasses and oxynitrides", "design": {"base": "Si", "second": "La", "second_percent": 12, "third": "Al", "third_percent": 22, "fourth": null, "fourth_percent": 0, "nitrogen": 0}, "nominal_atomic_percent": {"Al": 7.77, "La": 4.24, "O": 64.66, "Si": 23.32}, "method": "One cell of this glass, which learned potentials quenched from the melt and DFT then relaxed. One cell's values scatter about the glass's. Springs kept the hot anions from pairing. So fast a quench leaves more disorder than a real glass has, and the composition may really crystallise or unmix. VASP then calculated the cells in r²SCAN+rVV10 at one k-point, without spin. A cell counts as relaxed if no force is over 0.15 eV/Å. A learned potential proposes how the ions follow a strain or a field, and directions in which it slides are pinned. That can leave one cell's modulus a fifth too high. The moduli are Voigt's averages, an upper bound. Neighbours are counted within 1.32 times the cation's usual distance to its three nearest anions, and their means are over the cations. The mean bond length averages each kind of bond's median. The formation energy is from the elements' crystals and molecules, whose runs had their own cutoff and k-meshes, with no correction. The electrons' responses are plain r²SCAN's. The spectrum is of independent electrons on a finer mesh, with the empty bands raised by HSE06's shift. Tauc's line is fitted where α is 30,000 to 200,000 per cm, and no gap is given where it ends well below the cells' lowest transitions. The index is at 633 nm, from ε∞ in a finite field, with that spectrum's dispersion.", "check_against_measurements": {"summary": "Against measurements on dense films and bulk glasses of oxides and oxynitrides, this method's mean error, and its root-mean-square error in a change, were: density 1% low and 5% (45 cases); Young's modulus 18% low and 21% (29 cases); index 1% high and 3% (34 cases); dielectric constant κ 3% low and 37% (76 cases); Tauc gap 13% low and 23% (31 cases, and 1 with no value). Over amorphous materials of all sorts, they were 1% high and 2% for 50 bond lengths, and 1% high and 13% for 53 coordination numbers. No formation energy or thermal conductivity was compared.", "properties": {"density": {"bar": "met", "least_change_taken_as_resolved": "12%"}, "Young's modulus": {"bar": "missed, with an error in a change of 21% (23% among films), against a bar of 11% and 64% for predicting no change", "least_change_taken_as_resolved": "26%"}, "refractive index": {"bar": "missed, with an error in a change of 4.1% among films, against a bar of 3.5% and 19% for predicting no change", "least_change_taken_as_resolved": "7%"}, "dielectric constant κ": {"bar": "missed, with an error in a change of 37% (45% among films), against a bar of 15% and 90% for predicting no change", "least_change_taken_as_resolved": "57%"}, "Tauc gap": {"bar": "missed, with an error in a change of 23%, against a bar of 9% and 39% for predicting no change", "least_change_taken_as_resolved": "26%"}, "mean bond length": {"bar": "missed, with an error in a change of 2.7% among films, against a bar of 2% and 22% for predicting no change", "least_change_taken_as_resolved": "4%"}, "mean coordination number": {"bar": "missed, with an error in a change of 13% (15% among films), against a bar of 10% and 69% for predicting no change", "least_change_taken_as_resolved": "17%"}}}, "atoms_in_the_cell": {"Al": 8, "La": 4, "O": 64, "Si": 23}, "density_g_per_cm3": 3.065, "youngs_modulus_gpa": 68.893, "mean_coordination": 4.429, "mean_bond_length_angstrom": 1.83, "formation_energy_ev_per_atom": -3.099, "static_dielectric_constant": 8.218, "refractive_index": 1.601, "tauc_gap_ev": 6.594, "bulk_modulus_gpa": 37.919, "shear_modulus_gpa": 28.773, "electronic_dielectric_constant": 2.534, "hse06_gap_between_levels_at_gamma_ev": 5.918, "failures": [], "structure_from_the_learned_potential": {"cubic_cell_side_angstrom": 11.002, "positions_angstrom": {"Al": [[8.432, 3.085, 2.478], [10.874, 1.523, 10.661], [5.809, 9.255, 10.671], [4.79, 4.532, 10.589], [10.269, 10.111, 10.315], [3.306, 2.446, 9.334], [5.373, 5.486, 2.466], [6.614, 7.726, 8.021]], "La": [[9.727, 0.456, 6.785], [2.282, 10.235, 1.429], [6.897, 0.316, 3.491], [10.333, 8.728, 3.988]], "O": [[10.933, 2.743, 6.61], [7.319, 2.906, 3.863], [2.795, 2.825, 2.109], [5.383, 2.092, 5.381], [8.534, 4.781, 2.146], [9.002, 6.432, 4.158], [2.223, 7.706, 0.837], [5.076, 3.977, 1.331], [4.932, 1.362, 2.51], [5.052, 9.847, 9.236], [9.977, 8.957, 6.194], [1.732, 6.051, 7.455], [10.378, 7.118, 8.156], [8.561, 7.587, 2.182], [0.733, 2.774, 0.424], [8.088, 8.598, 7.944], [10.194, 9.765, 8.632], [0.892, 0.063, 6.711], [7.626, 1.748, 1.528], [0.761, 1.896, 4.311], [6.552, 6.402, 1.319], [5.319, 10.61, 5.618], [2.026, 2.833, 8.265], [5.877, 1.249, 7.865], [1.022, 6.339, 10.013], [3.091, 3.632, 10.65], [9.681, 0.108, 4.262], [6.279, 4.463, 5.889], [7.415, 3.421, 7.952], [4.124, 6.186, 10.734], [9.275, 0.592, 10.797], [3.497, 0.252, 7.39], [8.834, 5.038, 6.43], [7.56, 0.779, 5.89], [6.895, 6.048, 7.873], [1.773, 8.766, 3.534], [10.81, 6.762, 1.341], [10.933, 4.52, 8.529], [10.603, 1.933, 8.974], [9.901, 2.145, 2.531], [4.938, 3.215, 9.183], [10.28, 4.069, 4.488], [9.828, 8.894, 0.378], [4.811, 3.882, 3.672], [0.086, 6.316, 5.48], [6.44, 7.715, 9.938], [6.594, 5.821, 3.663], [4.358, 8.622, 4.339], [6.939, 9.156, 4.297], [1.726, 4.259, 5.419], [0.526, 10.952, 2.534], [3.454, 0.824, 9.996], [1.71, 5.096, 1.29], [8.632, 6.56, 10.718], [6.91, 10.464, 0.369], [7.093, 1.83, 10.018], [0.717, 10.97, 10.799], [2.658, 6.707, 5.026], [6.472, 4.94, 10.215], [4.51, 8.76, 0.773], [4.029, 6.554, 2.334], [2.362, 9.66, 8.693], [2.429, 9.053, 6.079], [5.669, 8.208, 6.651]], "Si": [[0.505, 6.031, 8.532], [4.411, 2.851, 2.381], [0.452, 3.032, 8.15], [9.654, 8.499, 7.723], [0.503, 3.226, 5.152], [5.657, 9.014, 5.275], [3.853, 7.251, 0.907], [6.007, 0.901, 6.302], [7.001, 6.33, 10.75], [1.195, 6.447, 0.595], [7.348, 4.794, 7.057], [10.698, 1.048, 3.368], [7.936, 6.142, 2.832], [7.674, 0.884, 0.172], [3.703, 10.627, 8.91], [9.73, 5.439, 5.168], [9.426, 7.431, 0.815], [2.178, 10.255, 7.123], [6.033, 3.424, 4.71], [2.02, 3.575, 0.886], [6.371, 2.507, 8.766], [1.621, 5.835, 5.852], [2.817, 8.304, 4.691]]}}, "structure_relaxed_by_dft": {"cubic_cell_side_angstrom": 10.977, "positions_angstrom": {"Al": [[8.418, 3.086, 2.47], [10.841, 1.53, 10.651], [5.801, 9.234, 10.649], [4.77, 4.517, 10.566], [10.263, 10.1, 10.284], [3.284, 2.442, 9.317], [5.351, 5.466, 2.482], [6.592, 7.719, 8.018]], "La": [[9.706, 0.456, 6.763], [2.308, 10.211, 1.438], [6.918, 0.306, 3.493], [10.326, 8.69, 3.981]], "O": [[10.89, 2.737, 6.593], [7.318, 2.911, 3.866], [2.778, 2.836, 2.121], [5.363, 2.087, 5.369], [8.51, 4.782, 2.139], [8.988, 6.432, 4.134], [2.22, 7.704, 0.83], [5.06, 3.965, 1.328], [4.91, 1.347, 2.507], [5.035, 9.809, 9.209], [9.938, 8.93, 6.179], [1.722, 6.044, 7.451], [10.328, 7.103, 8.138], [8.515, 7.599, 2.173], [0.714, 2.794, 0.424], [8.056, 8.612, 7.961], [10.188, 9.759, 8.601], [0.902, 0.06, 6.633], [7.59, 1.768, 1.525], [0.751, 1.872, 4.298], [6.538, 6.37, 1.325], [5.323, 10.572, 5.593], [2.006, 2.827, 8.251], [5.859, 1.241, 7.849], [0.985, 6.343, 10.008], [3.078, 3.629, 10.634], [9.624, 0.097, 4.219], [6.265, 4.462, 5.891], [7.406, 3.414, 7.94], [4.113, 6.173, 10.704], [9.254, 0.591, 10.792], [3.495, 0.249, 7.351], [8.828, 5.02, 6.4], [7.547, 0.793, 5.882], [6.919, 6.049, 7.873], [1.786, 8.708, 3.515], [10.782, 6.794, 1.382], [10.888, 4.513, 8.516], [10.559, 1.921, 8.959], [9.882, 2.133, 2.499], [4.914, 3.206, 9.162], [10.264, 4.06, 4.454], [9.778, 8.875, 0.338], [4.808, 3.879, 3.665], [0.104, 6.306, 5.452], [6.431, 7.692, 9.929], [6.571, 5.827, 3.673], [4.375, 8.59, 4.306], [6.962, 9.126, 4.289], [1.729, 4.231, 5.419], [0.528, 10.901, 2.531], [3.445, 0.816, 9.967], [1.696, 5.106, 1.308], [8.621, 6.516, 10.706], [6.888, 10.445, 0.377], [7.081, 1.822, 9.989], [0.729, 10.96, 10.782], [2.693, 6.659, 5.018], [6.455, 4.911, 10.192], [4.509, 8.74, 0.779], [4.009, 6.533, 2.333], [2.346, 9.63, 8.647], [2.447, 9.005, 6.052], [5.662, 8.176, 6.632]], "Si": [[0.486, 6.025, 8.52], [4.397, 2.842, 2.382], [0.43, 3.024, 8.136], [9.619, 8.492, 7.713], [0.501, 3.208, 5.137], [5.667, 8.976, 5.253], [3.844, 7.234, 0.906], [5.986, 0.895, 6.285], [6.99, 6.3, 10.727], [1.177, 6.455, 0.613], [7.348, 4.791, 7.048], [10.667, 1.031, 3.345], [7.902, 6.146, 2.819], [7.656, 0.889, 0.179], [3.687, 10.595, 8.874], [9.72, 5.431, 5.138], [9.393, 7.424, 0.815], [2.178, 10.223, 7.072], [6.025, 3.42, 4.71], [2.004, 3.585, 0.895], [6.351, 2.504, 8.746], [1.635, 5.81, 5.846], [2.839, 8.253, 4.666]]}}, "run_times": ["melt and quench on the learned potential PET-MAD-S 1.6 (with VASP's single points, to correct its pressure), 6 runs (99 to 102 atoms): 3,065 to 5,048 s each on 4 vCPUs (Intel Xeon).", "r²SCAN+rVV10 relaxation in VASP, 6 runs (99 to 102 atoms): 400 to 769 s each on 16 vCPUs (AMD EPYC).", "r²SCAN response to a field in VASP, 4 runs (99 to 102 atoms): 812 to 1,872 s each on 16 vCPUs (AMD EPYC, Intel Xeon).", "r²SCAN+rVV10 force constants in VASP, 4 runs (99 to 102 atoms): 610 to 1,129 s each on 16 vCPUs (AMD EPYC).", "r²SCAN+rVV10 elastic constants in VASP, 5 runs (99 to 102 atoms): 826 to 1,366 s each on 16 vCPUs (AMD EPYC, Intel Xeon).", "HSE06 levels in VASP, 4 runs (99 to 102 atoms): 158 to 233 s each on 16 vCPUs (AMD EPYC, Intel Xeon).", "r²SCAN optical spectrum in VASP, 4 runs (99 to 102 atoms): 458 to 784 s each on 16 vCPUs (AMD EPYC, Intel Xeon).", "r²SCAN response to a field in VASP (again, by damped steps, as the Born charges had missed their sum rule) (99 atoms): 1,349 s on 16 vCPUs (Intel Xeon).", "r²SCAN+rVV10 elastic constants in VASP, with no result: 1,420 s on 16 vCPUs (Intel Xeon)."]}